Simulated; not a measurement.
{"formula": "K2MgCl4", "space_group": "I4/mmm", "property": "infrared spectrum", "method": {"name": "r²SCAN+rVV10, from the harmonic vibrations at Γ and the Born charges, with the response to a field in r²SCAN", "program": "our DFT code", "known_error": "In our tests of r²SCAN on 200 measured infrared and Raman lines of 41 crystals, half of the frequencies were within 1.6% and nine in ten within 7%, soft ones worst, but no intensity was compared with a measurement."}, "notes": ["By symmetry, the optical modes are 2A1g + 2Eg, seen in Raman spectra alone; 3A2u + 4Eu, seen in infrared spectra alone; and B2u, seen in neither.", "Only a few kinds of bond are examined in naming a mode's motion, so it may also stretch others.", "The lines are at their harmonic, transverse frequencies. Stability away from Γ wasn't calculated. Intensities are areas, averaged over directions and for a mole of the formula as it's written. A relative one has the largest as 100, and is null where symmetry forbids the line. Brackets give the direction of the field that is absorbed. Only the main shares of the kinetic energy are given.", "The remaining notes are on the crystal's structure and ground state.", "The gap of a halide in r²SCAN+rVV10 is typically 25 to 35% too narrow, by our tests."], "caution": "The crystal's structure or ground state is in some doubt; see the notes after the results.", "values": {"infrared_active_lines": 7, "strongest_line_cm-1": 326, "its_intensity_km_per_mol": 439, "total_intensity_km_per_mol": 1229, "highest_polar_longitudinal_frequency_cm-1": 369, "lines": [{"frequency_cm-1": 69, "symmetry": "Eu (⊥ c)", "relative_intensity": 42, "raman_active": false, "kinetic_energy": "K 52%, Cl 47%"}, {"frequency_cm-1": 72, "symmetry": "Eg", "relative_intensity": null, "raman_active": true, "kinetic_energy": "K 100%"}, {"frequency_cm-1": 98, "symmetry": "Eg", "relative_intensity": null, "raman_active": true, "kinetic_energy": "Cl 100%"}, {"frequency_cm-1": 111, "symmetry": "Eu (⊥ c)", "relative_intensity": 6, "raman_active": false, "kinetic_energy": "Cl 80%, K 16%"}, {"frequency_cm-1": 115, "symmetry": "B2u", "relative_intensity": null, "raman_active": false, "kinetic_energy": "Cl 100%"}, {"frequency_cm-1": 137, "symmetry": "A2u (∥ c)", "relative_intensity": 26, "raman_active": false, "kinetic_energy": "K 62%, Cl 37%"}, {"frequency_cm-1": 144, "symmetry": "A1g", "relative_intensity": null, "raman_active": true, "kinetic_energy": "K 100%"}, {"frequency_cm-1": 163, "symmetry": "Eu (⊥ c)", "relative_intensity": 46, "raman_active": false, "kinetic_energy": "Cl 59%, Mg 41%"}, {"frequency_cm-1": 176, "symmetry": "A2u (∥ c)", "relative_intensity": 0, "raman_active": false, "kinetic_energy": "Cl 67%, Mg 27%"}, {"frequency_cm-1": 213, "symmetry": "A1g", "relative_intensity": null, "raman_active": true, "kinetic_energy": "Cl 100%"}, {"frequency_cm-1": 261, "symmetry": "A2u (∥ c)", "relative_intensity": 59, "raman_active": false, "kinetic_energy": "Mg 62%, Cl 38%", "motion": "stretches Mg–Cl"}, {"frequency_cm-1": 326, "symmetry": "Eu (⊥ c)", "relative_intensity": 100, "raman_active": false, "kinetic_energy": "Cl 57%, Mg 43%", "motion": "stretches Mg–Cl"}]}, "structure": {"cell": {"a": 4.896, "c": 15.502}, "sites": [["K", "4e", 0, 0, 0.3583], ["Mg", "2a", 0, 0, 0], ["Cl", "4c", 0, 0.5, 0], ["Cl", "4e", 0, 0, 0.1612]], "relaxed_in": "r²SCAN+rVV10", "starting_structure": "a calculated one from the Materials Project"}, "ground_state": {"method": "r²SCAN+rVV10", "program": "our DFT code", "energy_above_hull_meV_per_atom": 14, "magnetic_order": "none"}, "notes_on_the_results": {"notes": ["The Born charges, as means over directions and each element's atoms, are 1.19 for K, 2.15 for Mg and −1.13 for Cl. A line's dipole needn't follow from the mean Born charges, since their principal values run from −1.72 to −0.75 for Cl.", "The remaining notes are on the crystal's structure and ground state.", "Only estimates put some other structures of this formula higher, so one may still be lower. They rest partly on a stored DFT result in ABINIT's r²SCAN, shifted by a fit to the scale of our DFT code's r²SCAN+rVV10, and partly on a structure that a learned potential relaxed, and DFT didn't."]}, "run_times": {"this_property": ["Our DFT code, r²SCAN+rVV10 finite-difference Γ-point phonons with their ground state (7 atoms, 75 k-points): 26 s on 16 vCPUs (Intel Xeon).", "Our DFT code, r²SCAN DFPT permittivity and Born charges with their ground state (7 atoms, 75 k-points, further k-points of its own for the field's response): 11 s on 4 vCPUs (AMD EPYC 9R45).", "Together these used 7.7 vCPU-minutes."]}}